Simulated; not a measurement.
{"formula": "CsEuZnO3", "space_group": "Cmcm", "property": "effective masses", "method": {"name": "r²SCAN without spin–orbit coupling or phonons, as the bare bands' conductivity masses, averaged over each edge's carriers at 300 K", "program": "The DFT code and BoltzTraP2 26.3.1"}, "notes": ["A carrier's mass is the harmonic mean over directions.", "The distance to the next band is the least at one k-point, among the states within 0.1 eV of the edge.", "A density-of-states mass is that of one band with both spins which would hold as many carriers.", "Spin–orbit coupling on its heavy atoms can change the masses markedly.", "The moments are held in their order, which a real crystal may have lost at 300 K. Another order, even of nearly the same energy, can halve or double a heavy mass.", "Values are capped at 50 mₑ. A heavier mass is only rough, and the interpolation's noise can make it far too light.", "Coordinates of k are in the reciprocal axes of the conventional cell.", "The remaining notes are on the crystal's structure and ground state.", "r²SCAN puts Eu's filled 4f levels too high, which narrows the gap of a compound of divalent Eu or closes it, and its volume can be 5% too small. It also binds trivalent Eu too weakly, by about 0.6 eV for each Eu atom beyond its usual error, in our test against measurement.", "Beside the open 4f shell of trivalent Ce, Eu or Yb, the gap in r²SCAN usually opens at the 4f levels, and was 4 to 8 times too narrow in our tests on five oxides.", "r²SCAN can choose the wrong magnetic order, or give one to a crystal that really has none."], "caution": "Some of these results are doubtful; see the notes after them.", "values": {"electron_mass_mₑ": 10, "electron_masses_by_direction_mₑ": {"along a": 4.3, "along c": 26, "along b": "over 50"}, "electron_density_of_states_mass_mₑ": 10, "effective_density_of_conduction_states_at_300_K_per_cm3": 8.3e+20, "conduction_bottom_at": "near k = (0.46, 0.01, 0.31)", "distance_to_the_next_conduction_band_of_its_spin_eV": 0.0, "distance_to_the_conduction_bottom_of_the_other_spin_eV": 2.19, "hole_mass_mₑ": 3.0, "hole_masses_by_direction_mₑ": {"along a": 1.1, "along c": 9.1, "along b": "over 50"}, "hole_density_of_states_mass_mₑ": 4.2, "effective_density_of_valence_states_at_300_K_per_cm3": 2.1e+20, "valence_top_at": "Γ", "distance_to_the_next_valence_band_of_its_spin_eV": 0.0, "distance_to_the_valence_top_of_the_other_spin_eV": 1.02}, "structure": {"cell": {"a": 3.621, "b": 13.175, "c": 9.45}, "sites": [["Cs", "4c", 0, 0.2684, 0.25], ["Eu", "4a", 0, 0, 0], ["Zn", "4c", 0, 0.5429, 0.25], ["O", "4c", 0, 0.9652, 0.25], ["O", "8f", 0, 0.3982, 0.5648]], "relaxed_in": "r²SCAN", "starting_structure": "a calculated one, made by putting other elements into a structure from the Materials Project or the Crystallography Open Database and relaxing it with the learned potential PET-OMat"}, "ground_state": {"method": "r²SCAN", "program": "dft", "energy_above_hull_meV_per_atom": 17, "magnetic_order": "ferromagnetic", "kind_of_order_is_decided_in_this_method": false}, "notes_on_the_results": {"notes": ["Electrons, whose edge lies at a point near k = (0.46, 0.01, 0.31): 4.34 mₑ along a, 25.8 along c and 52 along b, with a harmonic mean of 10.4. Their density-of-states mass, that of one band with both spins which would hold as many carriers as all their valleys do, is 10.3 mₑ. At the edge's own wavevector, the next band of its spin lies 0.02 eV higher. Among the states within 0.1 eV of the edge, that vertical distance falls to zero. The other spin's edge lies about 2.19 eV higher.", "Holes, whose edge lies at Γ: 1.11 mₑ along a, 9.14 along c and 190 along b, with a harmonic mean of 2.95. Their density-of-states mass, that of one band with both spins which would hold as many carriers as all their valleys do, is 4.17 mₑ. At the edge's own wavevector, the next band of its spin lies 0.07 eV lower. Among the states within 0.1 eV of the edge, that vertical distance falls to zero. The other spin's edge lies about 1.02 eV lower.", "The gap of these bands, 0.42 eV, is well under HSE06's, 3.24, so their edges may be other states than the real ones, or have other shapes.", "The remaining notes are on the crystal's structure and ground state.", "Its Eu has a moment of about 6 μB, which marks it as trivalent, or nearly so. The real trivalent ion has no moment in its ground state, since its orbital moment, which is left out here, cancels its spin. r²SCAN also puts its one empty majority-spin 4f level at or just above the Fermi level, which closes any real gap or makes it far too narrow.", "The magnetic order is undecided, since the lowest states are too close to rank with confidence."], "on_the_method": {"known_error": "We have no test on magnets or on bands as narrow as its electrons', whose masses depend strongly on the functional, and whose real carriers often hop as small polarons."}}, "run_times": {"this_property": ["r²SCAN single point with band energies, 5 runs (12 atoms, 160 k-points, spin-polarised): from 16 s (bands at 274 k-points) to 53 s (bands at 320 k-points) on 16 vCPUs, summing to 2.8 min.", "r²SCAN single point with band energies (12 atoms, 160 k-points, bands at 1 k-point, spin-polarised): 47 s on 4 vCPUs (Intel Xeon).", "BoltzTraP2, band interpolation and Boltzmann transport (12 atoms, 6 bands, 563 irreducible k-points): 5 s on 4 vCPUs (AMD EPYC).", "Together these used 48 vCPU-minutes."]}}